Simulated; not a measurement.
{"formula": "W3Te2Se4", "space_group": "P-6m2", "property": "large polarons", "method": {"name": "r²SCAN+rVV10, by Fröhlich's model and Feynman's solution of it, from the band masses, the Born charges and the vibrations at Γ, with the response to a field in r²SCAN", "program": "dft", "known_error": "In our tests on six simple semiconductors and halides, the electrons' coupling lay within 20% of the value that follows from measurements in five (listed by Devreese, arXiv:cond-mat/0004497) and was half of it in CuCl (whose measured phonon we took from memory), and holes, edges of d or f bands and compounds of Pb, Bi or Po weren't tested."}, "notes": ["Spin–orbit coupling is left out. Where an edge is made of the levels of W or Te or Se, other than s levels, it can change that carrier's mass severalfold, and the other values change with the mass.", "Masses are in electron masses, at the polar phonons' energy from each band edge, and α is the Fröhlich coupling. The model leaves out short-range forces, which can trap a carrier whatever its α.", "Here k is in the reciprocal vectors of the cell that is given.", "The remaining notes are on the crystal's structure and ground state.", "Without spin–orbit coupling, a narrow gap in r²SCAN+rVV10 of a compound of Sb, Te, Hg or Tl can be too wide as well as too narrow.", "With spin–orbit coupling a gap in r²SCAN+rVV10 is usually too narrow, so it needn't be nearer the real one than the gap without."], "caution": "Some of these results are doubtful; see the notes after them.", "values": {"electron_frohlich_coupling": null, "electron_polaron_binding_meV": null, "electron_polaron_mass_m_e": null, "hole_frohlich_coupling": 0.046, "hole_polaron_binding_meV": 1.2, "hole_polaron_mass_m_e": 0.81, "mean_longitudinal_polar_phonon_meV": 27}, "structure": {"cell": {"a": 3.373, "c": 20.91}, "sites": [["W", "1a", 0, 0, 0], ["W", "2h", "1/3", "2/3", 0.3295], ["Te", "2h", "1/3", "2/3", 0.0893], ["Se", "2g", 0, 0, 0.251], ["Se", "2g", 0, 0, 0.4079]], "relaxed_in": "r²SCAN+rVV10", "starting_structure": "a calculated one from the Alexandria database"}, "ground_state": {"method": "r²SCAN+rVV10", "program": "dft", "energy_above_hull_meV_per_atom": 50, "magnetic_order": "none"}, "notes_on_the_results": {"notes": ["ε∞ is 12.41 and ε₀ is 12.7, and 1/ε∞ − 1/ε₀, as a mean over directions, is 0.00201. The longitudinal polar modes that screen most lie between 25 and 30 meV.", "Electrons, at K: by our interpolation, one of their bands is flat, or curves the other way, in some direction, so no mass is given, and the model isn't applied.", "Holes, at H: the conductivity mass is 0.80, and α uses ⟨√m⟩² = 1.1. Summed over the polar modes, α is 0.05, and with a mean phonon of 27 meV the length √(ħ/2mω) is 11.4 Å. The polaron is bound by 1.2 meV, and its mass is 0.81. With the band's anisotropy, the coupling adds to the polaron's mass, to first order, as α = 0.07 would in a round band. By direction and band, the masses run from about 0.52 to 35 or more, so one mass stands for them only roughly. Another valley at a point near k = (0.5, 0, 0.48), 0.11 eV further from the gap, is left out.", "Each band within 0.12 eV of an edge is calculated out to 0.4 Å⁻¹ from it, and interpolated smoothly between the calculated directions. The conductivity mass is from the carriers' mean squared speed in those bands, by Boltzmann's weights. Their kT is set to two fifths of the phonons' energy, so that a parabolic band's current would be carried at that energy.", "For the coupling and the range of masses, a band is taken as a parabola in each direction, which understates α and the polaron's mass where it flattens further out. Where it doesn't reach the phonons' energy, the parabola is fitted where it comes nearest to that, and is rough. In the coupling, a split-off band counts by its Boltzmann factor at 300 K, or is left out if it's over 0.04 eV away and flat in some direction. A polaron's mass is the conductivity mass times the factor that Feynman's whole solution gives for the ellipsoid that best fits its band.", "The lowest vibration at Γ, at 6 cm⁻¹, is too near zero to tell whether the crystal would distort.", "In this method a strain lowers the structure's energy, so it is mechanically unstable, and these values are for it undistorted.", "With so narrow a calculated gap, ε∞ and a light band's mass can be far off, and the polarons' values with them."]}, "run_times": {"this_property": ["r²SCAN+rVV10 finite-difference Γ-point phonons with their ground state (9 atoms, 162 k-points): 71 s on 16 vCPUs (Intel Xeon).", "r²SCAN DFPT permittivity and Born charges with their ground state (9 atoms, 162 k-points, further k-points of its own for the field's response): 37 s on 16 vCPUs (AMD EPYC).", "r²SCAN+rVV10 single point with band energies, 9 runs (9 atoms, 98 k-points): from 4 s (bands at 1 k-point) to 22 s (bands at 5 k-points) on 4 vCPUs, summing to 89 s.", "r²SCAN+rVV10 single point with band energies (9 atoms, 98 k-points, bands at 169 k-points): 36 s on 4 vCPUs (Intel Xeon).", "Together these used 37 vCPU-minutes."]}}